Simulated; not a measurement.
{"formula": "MoCrP", "space_group": "P-62m", "property": "a calculation that gave no result", "of": {"calculation": "magnetocrystalline anisotropy", "settings": {"functional": "r2SCAN", "self-consistent": false}}, "method": {"name": "magnetocrystalline anisotropy, for the crystal as relaxed in r²SCAN", "program": "dft"}, "notes": ["The remaining notes are on the crystal's structure and ground state.", "r²SCAN puts the magnetic metals Cr, Fe and Co too low in energy beside many of their compounds, so one that has been made can seem unstable, most of all where that element is among its competing phases.", "A non-collinear magnetic order, of which none was calculated, may be lower.", "r²SCAN can give a metal moments that are too large, or that the real one lacks, and can choose the wrong order."], "caution": "The crystal's structure or ground state is in some doubt; see the notes after the results.", "structure": {"cell": {"a": 6.153, "c": 3.564}, "sites": [["Mo", "3f", 0.4088, 0, 0], ["Cr", "3g", 0.7534, 0, 0.5], ["P", "1a", 0, 0, 0], ["P", "2d", "1/3", "2/3", 0.5]], "relaxed_in": "r²SCAN", "starting_structure": "a calculated one from the Alexandria database"}, "ground_state": {"method": "r²SCAN", "program": "dft", "energy_above_hull_meV_per_atom": 85, "magnetic_order": "antiferromagnetic", "kind_of_order_is_decided_in_this_method": false}, "notes_on_the_results": {"notes": ["The anisotropy is not settled, since the spins' response to spin–orbit coupling comes out unstable. An unstable response may be the method's fault, or the calculated collinear order may be no minimum.", "The remaining notes are on the crystal's structure and ground state.", "The magnetic order is undecided, since the lowest states are too close to rank with confidence.", "In its magnetic order, a distortion shifts atoms by up to 0.06 Å, which is averaged out in the structure that is given."]}, "run_times": {"this_calculation": ["r²SCAN single point with force-theorem magnetic anisotropy, stopped by an error, 5 runs (18 atoms, 162 k-points, spin-polarised): from 1.7 min to 8.2 min (1,296-point k-mesh for the non-self-consistent bands) on 16 vCPUs (AMD EPYC), summing to 24 min.", "r²SCAN single point with force-theorem magnetic anisotropy (18 atoms, 162 k-points, spin-polarised): 2.4 min on 16 vCPUs (AMD EPYC).", "pymatgen, Ewald sums of magnetic dipoles: 2 s on 4 vCPUs (AMD EPYC).", "Together these used 7.1 vCPU-hours."]}}